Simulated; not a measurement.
{"formula": "BiSc5Se4", "space_group": "Immm", "property": "electric field gradients and quadrupole couplings", "method": {"name": "r²SCAN", "program": "dft", "known_error": "In our tests on 74 crystals, 83 quadrupole couplings of various elements lay typically 10% from the measured ones, and within 25% four times in five, though small ones can be far off."}, "notes": ["The gradients are for atoms at rest. Vzz is the tensor's principal value of largest size. A coupling is the size of eQVzz/h, for the isotope's tabulated quadrupole moment Q (Stone, IAEA, INDC(NDS)-0833, 2021, and for Bi arXiv:2503.19488). A site's number counts its element's sites in the structure's order. The gradients are calculated with harder PAW data than usual, which can change the gradients at elements other than Bi by about a tenth.", "Spin–orbit coupling is left out, which can move the gradients at and beside Bi. In our tests it moved some heavy elements' by next to nothing, and Bi's in Bi₂Se₃ by over half."], "caution": "Some of these results are doubtful; see the notes after them.", "values": {"sites": {"Bi": {"Vzz_1e21_V_per_m2": -15.1, "asymmetry": 0.36, "Vzz_axis": "along b (towards a neighbouring Sc)", "isotope": "209Bi", "quadrupole_coupling_size_MHz": 154, "highest_NQR_line_MHz": 25.3}, "Sc1": {"Vzz_1e21_V_per_m2": -3.53, "asymmetry": 0.04, "isotope": "45Sc", "quadrupole_coupling_size_MHz": 18.8, "highest_NQR_line_MHz": 4.02}, "Sc2": {"Vzz_1e21_V_per_m2": 1.49, "asymmetry": 0.16, "isotope": "45Sc", "quadrupole_coupling_size_MHz": 7.93, "highest_NQR_line_MHz": 1.7}, "Sc3": {"Vzz_1e21_V_per_m2": 1.07, "asymmetry": 0.28, "isotope": "45Sc", "quadrupole_coupling_size_MHz": 5.69, "highest_NQR_line_MHz": 1.21}, "Se1": {"Vzz_1e21_V_per_m2": -2.03, "asymmetry": 0.96}, "Se2": {"Vzz_1e21_V_per_m2": 0.68, "asymmetry": 0.74}}}, "structure": {"cell": {"a": 3.942, "b": 5.602, "c": 19.67}, "sites": [["Bi", "2a", 0, 0, 0], ["Sc", "2d", 0.5, 0, 0.5], ["Sc", "4j", 0.5, 0, 0.1108], ["Sc", "4j", 0.5, 0, 0.301], ["Se", "4i", 0, 0, 0.2047], ["Se", "4i", 0, 0, 0.3991]], "relaxed_in": "r²SCAN", "starting_structure": "a calculated one from the Alexandria database"}, "ground_state": {"method": "r²SCAN", "program": "dft", "energy_above_hull_meV_per_atom": 63, "magnetic_order": "none"}, "notes_on_the_results": {"notes": ["By Löwdin's projections, Bi's p orbital along the axis of Vzz holds 1.38 electrons, and the two across it 1.36 each on average. These counts move charge from anions to cations, so they compare only between sites with like neighbours, and to about 0.03 electron. In our tests an imbalance of under 0.2 electron followed the gradient poorly.", "At Sc1, Sc2, Sc3, Se1 and Se2, a coarser mesh of k-points may change the gradient by up to a quarter, or by 0.04 × 10²¹ V/m² where it is small.", "Where the asymmetry is near 1, Vzz's sign and axis say little."]}, "run_times": {"this_property": ["r²SCAN single point with electric field gradients, 2 runs (10 atoms, 800 eV cutoff): 41 s (960 k-points) and 65 s (1,875 k-points) on 16 vCPUs (AMD EPYC).", "r²SCAN single point (10 atoms, 400 k-points): 31 s on 4 vCPUs (AMD EPYC).", "Together these used 30 vCPU-minutes."]}}